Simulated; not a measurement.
{"formula": "Mg3Ir2CuIn3", "space_group": "P-62m", "property": "Mössbauer parameters", "of": {"nucleus": "193Ir"}, "method": {"name": "r²SCAN", "program": "dft", "known_error": "These runs use's own PAW data, which differ from the ground state's."}, "notes": ["Spin–orbit coupling is left out, which can move the gradients at and beside Ir and In. In our tests it moved some heavy elements' by next to nothing, and Bi's in Bi₂Se₃ by over half."], "structure": {"cell": {"a": 7.646, "c": 3.141}, "sites": [["Mg", "3f", 0.3889, 0, 0], ["Ir", "2d", "1/3", "2/3", 0.5], ["Cu", "1a", 0, 0, 0], ["In", "3g", 0.7148, 0, 0.5]], "relaxed_in": "r²SCAN", "starting_structure": "a calculated one from the Alexandria database"}, "values": {"sites": {"Ir": {"isomer_shift_mm_per_s": -0.28, "quadrupole_splitting_mm_per_s": 0.12, "Vzz_1e21_V_per_m2": 0.78, "asymmetry": 0, "Vzz_axis": "along c"}}}, "ground_state": {"method": "r²SCAN", "program": "dft", "energy_above_hull_meV_per_atom": 76, "magnetic_order": "none"}, "notes_on_the_results": {"notes": ["The parameters are for atoms at rest. Velocities are for the γ ray of 73 keV. The splitting has the sign of eQVzz, for the ground level's tabulated quadrupole moment Q of +751 mb (Stone, IAEA, INDC(NDS)-0833, 2021).", "At Ir, a coarser mesh of k-points changes the quadrupole splitting by 0.03 mm/s.", "By Löwdin's projections in the DFT code, Ir's d orbitals hold 8.48 electrons, and dxy + dx²−y² − (dxz + dyz)/2 − dz² is +0.02, with z along the axis of Vzz. These counts move charge from anions to cations, so they compare only between sites with like neighbours, and to about 0.03 electron. A positive imbalance makes Vzz more positive, but uneven p orbitals, which aren't counted, often outweigh it.", "The isomer shift is against Ir metal, from the density at the nucleus by a straight line that is fitted to the measured shifts of 7 sites. So few sites make the known error itself unsure, and five of them are complex ions, which we calculated in salts of our own choice."]}, "run_times": {"this_property": ["r²SCAN single point with electric field gradients (9 atoms, 3,146 k-points): 80 s on 4 vCPUs (Intel Xeon).", "r²SCAN single point with electric field gradients on a coarser k-mesh as a check (9 atoms, 1,620 k-points): 85 s on 4 vCPUs (Intel Xeon).", "r²SCAN single point (9 atoms, 784 k-points): 47 s on 4 vCPUs (AMD EPYC).", "Together these used 14 vCPU-minutes."]}}